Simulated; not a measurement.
{"formula": "LaZnIn3", "space_group": "I4mm", "property": "orbital make-up of the electronic states", "method": {"name": "r²SCAN, with Löwdin's projections of the states", "program": "our DFT code", "known_error": "In our tests on 61 crystals, our DFT code and VASP agreed within 0.05 eV on a centre and 1 point on a share nine times in ten, but another choice of orbitals often changes a share by 10 to 60% of itself, and typically moves a centre by 0.1 eV, or by 0.3 for an early metal's d and 0.7 for a metal's p."}, "notes": ["Our DFT code projects the states on free atoms' orbitals, made orthogonal by Löwdin's method, and our own script averages over energy, so counts and shares are approximate.", "A shell's centre is the mean energy of the middle 80% of its filled states, over all its element's atoms, and its marks are the means around their 10% and 90% points. Its count includes its share of the bonds, so a formally empty shell has one too.", "In our tests against measurement (in arXiv:1505.05245 and arXiv:2007.11150), r²SCAN put the d states of Zn and Cd 1.6 to 3.2 eV too high.", "Energies are from the Fermi level, and states are counted down to −12 eV, or −17 for La 5d, Zn 3d, In 5s and In 5p. A shell may have gaps between its marks, so its centre is a mean and needn't be a level. Weight in a distant band can pull a mark far out, and the centre too.", "Densities of states are of both spins, and are converged to about 5%, except beside narrow peaks and in dips. Those at the Fermi level are averaged over about 0.1 eV, so beside a steep edge they take in its tail.", "The rest of the states lies in shells that aren't named, such as most elements' outer s, or in no orbital, as between the atoms. Most metals' empty p shells aren't projected on, so their neighbours' counts and shares take in part of that weight.", "The d shell of La is wide enough to take in part of the neighbours' states, so its weight in the filled states and at the Fermi level can be too high.", "The f shell of La is empty in the free atom, so its count is mixed in from other states, and its weight in the filled states and at the Fermi level depends much on the projection.", "These states are calculated without spin–orbit coupling, which would split In 5p."], "structure": {"cell": {"a": 4.652, "c": 11.523}, "sites": [["La", "2a", 0, 0, 0], ["Zn", "2a", 0, 0, 0.3833], ["In", "2a", 0, 0, 0.6045], ["In", "4b", 0, 0.5, 0.2603]], "relaxed_in": "r²SCAN", "starting_structure": "a guess, made by putting other elements into a known structure and scaling its cell"}, "values": {"filled_shells": {"La 5d": {"electrons_per_atom": 2.2, "centre_eV": -2.29, "lower_mark_eV": -6.4, "upper_mark_eV": -0.5}, "La 4f": {"electrons_per_atom": 0.2, "centre_eV": -1.28, "lower_mark_eV": -4.1, "upper_mark_eV": -0.2}, "Zn 3d": {"electrons_per_atom": 9.9, "centre_eV": -8.02, "lower_mark_eV": -8.2, "upper_mark_eV": -7.8}, "In 5s": {"electrons_per_atom": 1.1, "centre_eV": -6.07, "lower_mark_eV": -9.1, "upper_mark_eV": -2.2}, "In 5p": {"electrons_per_atom": 2.3, "centre_eV": -3.3, "lower_mark_eV": -7.6, "upper_mark_eV": -1.0}}, "states_at_the_fermi_level_per_eV_per_atom": 0.2, "mean_states_per_eV_per_atom_in_ranges_from_the_fermi_level": {"−1.5 to 0 eV": 0.34, "−0.3 to 0 eV": 0.24, "0 to 0.3 eV": 0.28, "0 to 1.5 eV": 1.69}, "shares_at_the_fermi_level_percent": {"In 5p": 40, "La 5d": 30, "In 5s": 11, "La 4f": 10, "the rest": 7}, "states_at_the_fermi_level_per_eV_per_atom_of_its_element": {"La 5d": 0.31, "La 4f": 0.11, "Zn 3d": 0.004, "In 5s": 0.038, "In 5p": 0.14}}, "ground_state": {"method": "r²SCAN", "program": "our DFT code", "energy_above_hull_meV_per_atom": 30, "magnetic_order": "none"}, "notes_on_the_results": {"notes": ["Within 1.5 eV of the Fermi level the density of states, per eV and atom and averaged over about 0.1 eV, is highest (6.60) at +1.45 eV. Within 1.5 eV of the Fermi level it is lowest (0.19) at +0.05 eV."]}, "run_times": {"this_property": ["Our DFT code, r²SCAN single point with density of states (5 atoms, 8×8×8 k-mesh, 15×15×15 k-mesh for the density of states): 50 s on 4 vCPUs (AMD EPYC)."]}}